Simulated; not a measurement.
{"formula": "AcAsS3", "space_group": "Pna2_1", "property": "Bader charges", "method": {"name": "r²SCAN+rVV10, with Bader's analysis of the density", "program": "our DFT code", "known_error": "In our tests on over 100 crystals, our DFT code's and VASP's mean charges of an element differed by 0.01 e in the median, and by about 0.3 e at most, in perchlorates, where our DFT code's match a calculation with all the electrons."}, "notes": ["A Bader charge is not an oxidation state: in a salt it's usually smaller, and in an alloy it also counts how the atoms share the space.", "Our own script averages the atoms' charges, and gives any maximum of the density on a bond between two like atoms of a non-metal or metalloid to those atoms.", "The values leave out spin–orbit coupling.", "The remaining notes are on the crystal's structure and ground state.", "The gap in r²SCAN+rVV10 is typically 20 to 30% too narrow, by our tests."], "structure": {"cell": {"a": 7.671, "b": 6.545, "c": 9.817}, "sites": [["Ac", "4a", 0.1093, 0.0428, 0], ["As", "4a", 0.0498, 0.5351, 0.2189], ["S", "4a", 0.0127, 0.3908, 0.4986], ["S", "4a", 0.1759, 0.8285, 0.2957], ["S", "4a", 0.1979, 0.8465, 0.6936]], "relaxed_in": "r²SCAN+rVV10", "starting_structure": "a calculated one from the Alexandria database"}, "values": {"mean_charges_e": {"Ac": 2.13, "As": 0.87, "S": -1.0}, "mean_basin_volumes_Å3": {"Ac": 24.4, "As": 16.4, "S": 27.5}}, "ground_state": {"method": "r²SCAN+rVV10", "program": "our DFT code", "energy_above_hull_meV_per_atom": 0, "magnetic_order": "none"}, "run_times": {"this_property": ["Our DFT code, r²SCAN+rVV10 single point with Bader charges (20 atoms, 72 k-points): 54 s on 16 vCPUs (Intel Xeon)."]}}